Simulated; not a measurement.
{"formula": "K2S2O6", "space_group": "P321", "property": "electric field gradients and quadrupole couplings", "method": {"name": "r²SCAN", "program": "dft", "known_error": "In our tests on 74 crystals, 83 quadrupole couplings of various elements lay typically 10% from the measured ones, and within 25% four times in five, though small ones can be far off."}, "notes": ["The gradients are for atoms at rest. Vzz is the tensor's principal value of largest size. A coupling is the size of eQVzz/h, for the isotope's tabulated quadrupole moment Q (Stone, IAEA, INDC(NDS)-0833, 2021). A site's number counts its element's sites in the structure's order.", "The remaining notes are on the crystal's structure and ground state.", "The gap in r²SCAN is typically 20 to 30% too narrow, by our tests."], "values": {"sites": {"K1": {"Vzz_1e21_V_per_m2": -1.24, "asymmetry": 0.7, "Vzz_axis": "at right angles to c", "isotope": "39K", "quadrupole_coupling_size_MHz": 1.81, "highest_NQR_line_MHz": 0.976}, "K2": {"Vzz_1e21_V_per_m2": -0.47, "asymmetry": 0.52, "Vzz_axis": "at 21° to its shortest bond (to O)", "isotope": "39K", "quadrupole_coupling_size_MHz": 0.691, "highest_NQR_line_MHz": 0.361}, "S1": {"Vzz_1e21_V_per_m2": -0.49, "asymmetry": 0.0, "isotope": "33S", "quadrupole_coupling_size_MHz": 0.814, "highest_NQR_line_MHz": 0.407}, "S2": {"Vzz_1e21_V_per_m2": -0.89, "asymmetry": 0.0, "isotope": "33S", "quadrupole_coupling_size_MHz": 1.49, "highest_NQR_line_MHz": 0.747}, "S3": {"Vzz_1e21_V_per_m2": 0.19, "asymmetry": 0.0, "isotope": "33S", "quadrupole_coupling_size_MHz": 0.319, "highest_NQR_line_MHz": 0.16}, "O1": {"Vzz_1e21_V_per_m2": 12.1, "asymmetry": 0.25, "isotope": "17O", "quadrupole_coupling_size_MHz": 7.48, "highest_NQR_line_MHz": 2.22}, "O2": {"Vzz_1e21_V_per_m2": 11.9, "asymmetry": 0.28, "isotope": "17O", "quadrupole_coupling_size_MHz": 7.39, "highest_NQR_line_MHz": 2.18}, "O3": {"Vzz_1e21_V_per_m2": 12.1, "asymmetry": 0.27, "isotope": "17O", "quadrupole_coupling_size_MHz": 7.46, "highest_NQR_line_MHz": 2.21}}}, "structure": {"cell": {"a": 9.767, "c": 6.305}, "sites": [["K", "3e", 0.2902, 0, 0], ["K", "3f", 0.616, 0, 0.5], ["S", "2c", 0, 0, 0.3261], ["S", "2d", "1/3", "2/3", 0.2378], ["S", "2d", "1/3", "2/3", 0.8942], ["O", "6g", 0.0257, 0.8702, 0.7345], ["O", "6g", 0.1672, 0.6005, 0.8382], ["O", "6g", 0.2073, 0.5088, 0.2984]], "relaxed_in": "r²SCAN", "starting_structure": "a measured one from the Crystallography Open Database"}, "ground_state": {"method": "r²SCAN", "program": "dft", "energy_above_hull_meV_per_atom": 27, "magnetic_order": "none"}, "run_times": {"this_property": ["r²SCAN single point with electric field gradients (30 atoms, 72 k-points): 30 s on 4 vCPUs (AMD EPYC)."]}}